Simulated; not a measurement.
{"formula": "BaBiMgF7", "space_group": "P2_1/c", "property": "effective masses", "method": {"name": "r²SCAN without spin–orbit coupling or phonons, as the bare bands' conductivity masses, averaged over each edge's carriers at 300 K", "program": "The DFT code and BoltzTraP2 26.3.1"}, "notes": ["A carrier's mass is the harmonic mean over directions.", "The distance to the next band is the least at one k-point, among the states within 0.1 eV of the edge.", "A density-of-states mass gives the effective density of states at 300 K, and can lie under the conductivity mass where a band isn't parabolic.", "Spin–orbit coupling on its heavy atoms can change the masses markedly.", "Coordinates of k are in the reciprocal axes of the conventional cell.", "The remaining notes are on the crystal's structure and ground state.", "Without spin–orbit coupling, the gap in r²SCAN of a compound of Pb, Bi or Po can be far wider than the real one, as it is in PbTe and Bi₂Te₃.", "With spin–orbit coupling a gap in r²SCAN is usually too narrow, so it needn't be nearer the real one than the gap without."], "caution": "Some of these results are doubtful; see the notes after them.", "structure": {"cell": {"a": 5.595, "b": 10.859, "c": 9.663, "beta": 93.56}, "sites": [["Ba", "4e", 0.247, 0.155, 0.0262], ["Bi", "4e", 0.2745, 0.5785, 0.1382], ["Mg", "4e", 0.2067, 0.6483, 0.7937], ["F", "4e", 0.0037, 0.7096, 0.2268], ["F", "4e", 0.077, 0.1128, 0.5914], ["F", "4e", 0.0922, 0.551, 0.6383], ["F", "4e", 0.3178, 0.7292, 0.9707], ["F", "4e", 0.3535, 0.0016, 0.3845], ["F", "4e", 0.3948, 0.5198, 0.35], ["F", "4e", 0.478, 0.7492, 0.2254]], "relaxed_in": "r²SCAN", "starting_structure": "a calculated one from the Alexandria database"}, "values": {"electron_mass_mₑ": 2.7, "electron_masses_by_direction_mₑ": {"at 3° from a": 1.3, "along b": 3.9, "at 3° from the normal to the ab plane": 9.1}, "electron_density_of_states_mass_mₑ": 4.5, "effective_density_of_conduction_states_at_300_K_per_cm3": 2.4e+20, "conduction_bottom_at": "zone-boundary point k = (0.5, 0.5, 0)", "distance_to_the_next_conduction_band_eV": 0.0, "hole_mass_mₑ": 5.7, "hole_masses_by_direction_mₑ": {"along b": 4.2, "at 16° from c": 4.6, "at 16° from the normal to the bc plane": 13}, "hole_density_of_states_mass_mₑ": 4.8, "effective_density_of_valence_states_at_300_K_per_cm3": 2.7e+20, "valence_top_at": "zone-boundary point k = (0.5, 0, 0)", "distance_to_the_next_valence_band_eV": 0.0}, "ground_state": {"method": "r²SCAN", "program": "dft", "energy_above_hull_meV_per_atom": 43, "magnetic_order": "none"}, "notes_on_the_results": {"notes": ["Two bands meet at the conduction bottom, to within 5 meV.", "The remaining notes are on the crystal's structure and ground state.", "The ground state's band edges weren't searched for again with spin–orbit coupling, so its gap with that may be too wide."], "on_the_method": {"known_error": "We have no test on bands as narrow as its holes', whose masses depend strongly on the functional, and whose real carriers often hop as small polarons."}}, "run_times": {"this_property": ["r²SCAN single point with band energies, 5 runs (40 atoms, 20 k-points): from 16 s (bands at 38 k-points) to 2.2 min (bands at 320 k-points) on 16 vCPUs (AMD EPYC), summing to 6.1 min.", "BoltzTraP2, band interpolation and Boltzmann transport (40 atoms, 8 bands, 514 irreducible k-points): 4 s on 4 vCPUs (Intel Xeon).", "Together these used 98 vCPU-minutes."]}}